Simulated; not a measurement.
{"formula": "CsTlCoBr4", "space_group": "P2_1/m", "property": "altermagnetism and spin splitting", "method": {"name": "r²SCAN+U+rVV10 (U = 2.3 eV on Co)", "program": "dft", "known_error": "Its classing of a given order agreed with a second analysis for all 137 antiferromagnets in our tests, so it is as sure as the calculated order and structure."}, "notes": ["These values belong to the calculated collinear order, which may well not be the real one, and another order would have others.", "In the calculated order, spins are opposed in half of the Co–Co pairs at 6.11 Å and in 3/4 at 6.66 Å. The real crystal's pattern can be another.", "The values leave out spin–orbit coupling.", "The remaining notes are on the crystal's structure and ground state.", "In our tests on five chlorides and bromides, the gap in r²SCAN with a U was up to 1.5 eV too narrow.", "r²SCAN+U+rVV10 can choose the wrong magnetic order, or give one to a crystal that really has none."], "structure": {"cell": {"a": 6.661, "b": 7.46, "c": 10.373, "beta": 112.95}, "sites": [["Cs", "2e", 0.1696, 0.25, 0.4054], ["Tl", "2e", 0.3109, 0.25, 0.972], ["Co", "2e", 0.6711, 0.25, 0.7888], ["Br", "2e", 0.8716, 0.25, 0.0401], ["Br", "2e", 0.8936, 0.25, 0.6546], ["Br", "4f", 0.4438, -0.012, 0.7311]], "relaxed_in": "r²SCAN+U+rVV10 (U = 2.3 eV on Co)", "starting_structure": "a calculated one from the Alexandria database"}, "values": {"is_altermagnet": false, "largest_spin_moment_within_a_sphere_μB": 2.58}, "ground_state": {"method": "r²SCAN+U+rVV10", "program": "dft", "energy_above_hull_meV_per_atom": 5, "magnetic_order": "antiferromagnetic"}, "notes_on_the_results": {"notes": ["It isn't an altermagnet, since a translation takes one spin's atoms to the other's, which makes the two spins' bands the same at every k-point. None of the orders that were searched is one."]}}